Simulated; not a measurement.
{"formula": "Zr3N4", "space_group": "Pnma", "property": "a calculation that gave no result", "of": {"calculation": "a search for hops in a learned potential", "settings": {"ion": "N", "by": "interstitial"}}, "method": {"name": "a search for hops in a learned potential, for the crystal as relaxed in r²SCAN", "program": "UPET 0.3.1, and the DFT code"}, "notes": ["The remaining notes are on the crystal's structure and ground state.", "The gap in r²SCAN is typically 20 to 30% too narrow, by our tests."], "structure": {"cell": {"a": 9.797, "b": 3.282, "c": 10.817}, "sites": [["Zr", "4c", 0.0691, 0.25, 0.1249], ["Zr", "4c", 0.1069, 0.25, 0.5935], ["Zr", "4c", 0.2308, 0.25, 0.8529], ["N", "4c", 0.006, 0.25, 0.7745], ["N", "4c", 0.2624, 0.25, 0.2151], ["N", "4c", 0.3567, 0.25, 0.4819], ["N", "4c", 0.397, 0.25, 0.9723]], "relaxed_in": "r²SCAN", "starting_structure": "a calculated one from the Materials Project"}, "ground_state": {"method": "r²SCAN", "program": "dft", "energy_above_hull_meV_per_atom": 0, "magnetic_order": "none"}, "notes_on_the_results": {"notes": ["No barrier is given for interstitial N, since the search in the learned potential failed to reach the saddle of a hop that may decide the barrier, and a second search, in PET-OMat, gave no sound path either. So DFT had no sound path to calculate. The search ran in the learned potential PET-MAD, in a supercell of 84 atoms that repeats every 9.8 Å, with the crystal's lattice held. The interstitial and its saddles were then relaxed again in a cell of 168 atoms (13.9 Å), whose energies are given. The potential has no notion of charge. The interstitial can rest in several forms. Form A is at (0.18, 0.25, 0.29), with 3 Zr at 2.09 Å and 1 N at 1.45 Å. Form B, which is 0.08 eV higher, is at (0.29, 0.13, 0.48), with 4 Zr at 2.14 to 2.38 Å and 1 N at 1.40 Å. Form C, which is 0.22 eV higher, is at (0.38, 0.10, 0.43), with 4 Zr at 2.13 to 2.34 Å and 1 N at 1.41 Å. Form D, which is 0.13 eV higher, is at (0.05, 0.75, 0.27), with 4 Zr at 2.14 to 2.32 Å and 1 N at 1.39 Å. Form E, which is 0.19 eV higher, is at (0.24, 0.00, 0.18), with 3 Zr at 2.11 Å and 1 N at 1.35 Å. Form F, which is 0.23 eV higher, is at (0.05, 0.02, 0.30), with 3 Zr at 2.11 to 2.34 Å and 1 N at 1.41 Å. Form G, which is 0.28 eV higher, is at (0.10, 0.08, 0.40), with 3 Zr at 2.17 to 2.28 Å and 1 N at 1.37 Å. Energies are counted from the interstitial's lowest form. The interstitial's lowest hops are one from form B to form C, of 0.76 Å, with its saddle at 0.24 eV; one from form A to form E, in which 2 atoms move together, by 1.14 and 0.94 Å, at 0.25 eV; one from form E to form E, in which 2 atoms move together, by 0.94 and 0.94 Å, at 0.36 eV; one from form C to form C, in which 2 atoms move together, by 0.76 and 0.76 Å, at 0.61 eV; one from form B to form E, of 2.46 Å, at 0.63 eV. Of 80 candidate hops, 19 were followed to a saddle. The search dropped 12 of the 80 beforehand, for lying over about 5 eV halfway or for sliding to another resting place. As the potential relaxes them, without DFT, the hops that it followed to a saddle cross the crystal along b at 0.63 eV, which is at best an upper limit. That figure doesn't count as a value. Halfway along, and roughly relaxed by the potential in the smaller cell, one hop whose saddle wasn't reached lies at 0.42 eV. The search broke down there, so that is no result. Its band had its highest image at 12.61 eV when given up, which is no result either. The search was then repeated with PET-OMat as the potential. As the potential relaxes them, without DFT, the hops that it followed to a saddle cross the crystal along b at 0.64 eV, which is at best an upper limit. That figure doesn't count as a value. Halfway along, and roughly relaxed by the potential in the smaller cell, one hop whose saddle wasn't reached lies at 1.00 eV. The search broke down there, so that is no result. Its band had its highest image at 16.09 eV when given up, which is no result either. Every barrier, place, length and energy here, but the perfect crystal's, comes from structures that the learned potential relaxed and DFT didn't. Fixed settings of the search for hops, unless a run says otherwise: BFGS relaxes the defect's forms to 0.015 eV/Å or for 150 steps, whichever comes first. Each hop is first relaxed halfway along, in up to 5 of the roomiest ways past the atoms in between. Only hops that may bear on a barrier, and a few more, get a band, by one of those ways. Another way gets one only if its middle lies below that band's top, so a lower way can be missed. A band starts with 5 to 9 images between its ends, and has springs of 1 eV/Å² and the improved tangent. FIRE moves it to 0.3 eV/Å or for 25 steps, and then, with its top image climbing and looser limits for the others, to 0.04 eV/Å or for 80 steps. A band that passes a resting place is split there. A top image that hasn't settled is then moved on its own, by BFGS. A hop is given up if its ends relax to other places, if over 0.12 eV/Å is left on its top image, or if an atom jumps over 2.2 Å between images. In a larger cell BFGS relaxes each form and saddle to 0.01 eV/Å or for 110 steps, with a saddle kept from moving along its unstable mode, or along its band if none is found. It counts as lost there if its fastest atom's distance to one of its 4 nearest neighbours changes by over 0.3 Å. Any band still running 120 minutes into the search is stopped, and so is any relaxation at 180 minutes. Fixed settings of the denser bands in PET-MAD: up to 12 hops that still have no saddle, and may decide the easiest path or the barrier that was asked for, get such bands from two starts, and keep the lower. Those have 7 to 35 images between their ends, whatever number the run has set, and springs of 5 eV/Å². FIRE moves them whole for up to 250 steps, and only then do their top images climb, by BFGS. They are given up 220 minutes into the search, and in this potential the search's other two limits on time are 180 minutes longer than usual. Within one search, any second potential only recalculates the energies, with no atom moved, and its figures aren't given here."]}, "run_times": {"this_calculation": ["The learned potential PET-MAD, relaxations and nudged elastic bands for an interstitial's hops, then single points of the smaller cell in PET-OMat (85 atoms, at least 19 paths, minima and saddles relaxed again with 169 atoms): 5.1 h on 16 vCPUs (AMD EPYC).", "The learned potential PET-OMat, relaxations and nudged elastic bands for an interstitial's hops, then single points of the smaller cell in PET-MAD (85 atoms, at least 33 paths, minima and saddles relaxed again with 169 atoms): 4.2 h on 16 vCPUs (AMD EPYC).", "Together these used 149 vCPU-hours."]}}